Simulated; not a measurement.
{"formula": "CaV2O6", "space_group": "C2/m", "property": "point defect", "of": {"defect": "Mo on V's site"}, "method": {"name": "DD-RSH-CAM supercell at one k-point, with the atoms held where r²SCAN left them after a search in PBEsol, and corrected for its size", "program": "VASP 6.6.1, with our DFT code for the band gap and the permittivities, and pydefect 0.10.1 for the correction", "known_error": "Seventeen donors' levels were 0.19 eV from measured ones on average, but the six deeper than 0.1 eV were 0.4 off and the worst 1.7."}, "notes": ["Charges from +1 to −1 were calculated, in a supercell of 54 atoms whose images lie 9.5 Å apart. There, at one mean-value k-point, away from Γ, VASP relaxed eleven defect structures with PBEsol, and then, with r²SCAN, the best at each charge that the defect held. A relaxation stops, often at its first step in the second functional, once it is predicted to gain under 4 meV more in the first or 8 meV in the second, and that gain is counted. One that runs out of steps may have up to 50 meV left. The size correction (after Kumagai and Oba) uses a static permittivity of 7.4 to 17.5 by axis.", "Only the nearest neighbours are listed, so longer bonds may be left out.", "The remaining notes are on the crystal's structure and ground state.", "A crystal with this formula and space group has been made, but this one began from another, predicted structure, and needn't have the same arrangement of atoms.", "In our tests on thirteen oxides of pentavalent V, the gap in r²SCAN was from 13% narrower than the measured one to 30% wider, and more often wider."], "caution": "Some of these results are doubtful; see the notes after them.", "values": {"host_band_gap_eV": 6.41, "stable_charges": [1, 0], "transition_levels": [{"charges": "+1/0", "above_valence_band_eV": 4.42, "below_conduction_band_eV": 1.99}]}, "structure": {"cell": {"a": 10.111, "b": 3.636, "c": 7.131, "beta": 103.51}, "sites": [["Ca", "2a", 0, 0, 0], ["V", "4i", 0.2362, 0, 0.6712], ["O", "4i", 0.0901, 0, 0.7282], ["O", "4i", 0.246, 0, 0.3964], ["O", "4i", 0.36, 0, 0.874]], "relaxed_in": "r²SCAN", "starting_structure": "a calculated one from the Alexandria database"}, "ground_state": {"method": "r²SCAN", "program": "our DFT code", "energy_above_hull_meV_per_atom": 0, "magnetic_order": "none"}, "notes_on_the_results": {"notes": ["VASP then ran DD-RSH-CAM on two of the defect's structures and on the perfect cell, with the atoms held. Those are the states that were stable in r²SCAN or might become so, with any other spin that lay lowest in PBEsol but that neither of the two could hold, and the hybrid hasn't tested any other charge. The valence-band top is the perfect cell's highest level, moved by r²SCAN's step from its k-point to the true top, and the gap of 6.4 eV is DD-RSH-CAM's by our DFT code. DD-RSH-CAM's share of exact exchange falls from 100% at short range to 27% at long range, which is the inverse of the crystal's electronic permittivity, and is half way between at 0.4 Å. Where a band edge is made of d levels whose shell isn't full, DD-RSH-CAM's gap can be far too wide: by 1 to 3 eV in the monoxides from MnO to NiO (Liu et al., 2020, J. Phys.: Condens. Matter 32, 015502). In our tests it is 0.7 eV too wide in TiO₂, whose shell is empty, and in LiCoO₂, whose cobalt has no moment, it is 6.5 eV where HSE06 gives 4.2.", "As the Fermi level rises through the gap, the defect's charge goes from +1 to 0. (+1/0) lies 4.42 eV above the valence-band top and 1.99 eV below the conduction-band bottom. No negative state was found to be stable in the gap.", "Counting from the valence-band top, the study from r²SCAN's energies, in HSE06's gap of 4.5 eV, has (+1/0) at 3.32 eV. That puts (+1/0) 1.18 eV below HSE06's conduction-band bottom.", "At a charge of +1, it has 5 O at 1.69 to 2.03 Å, where V had 5 O at 1.62 to 1.99 Å. At a charge of 0, with one unpaired electron and 59% of the atoms' spin on one Mo, it has 5 O at 1.72 to 2.03 Å, where V had 5 O at 1.62 to 1.99 Å.", "At a charge of 0, DD-RSH-CAM leaves a force of 2.2 eV/Å, net of any in the perfect cell, on an atom, so that state might gain up to some tenths of an eV by relaxing.", "Where Mo has a partly filled d or f shell, its levels are less sure, since its structures and spins come from semilocal functionals, and a hybrid too can misplace such a shell. At a charge of −1 the extra electrons spread widely from each of the search's usual starting structures that settled in PBEsol, whose conduction band lies too low. A DX centre isn't ruled out."]}, "run_times": {"this_property": ["Our DFT code, r²SCAN DFPT permittivity and Born charges with their ground state (9 atoms, 100 k-points, further k-points of its own for the field's response): 11 s on 16 vCPUs (AMD EPYC).", "Our DFT code, RPA@r²SCAN dielectric matrix at one q-point with its ground state (9 atoms, 9 k-points, 1,144 empty bands, 150 eV screening cutoff): 22 s on 16 vCPUs (Intel Xeon).", "Our DFT code, DD-RSH-CAM single point (9 atoms, 50 k-points): 41 s on 16 vCPUs (Intel Xeon).", "Our DFT code, DD-RSH-CAM's screened stand-in single point with band energies (9 atoms, 50 k-points, bands at 4 k-points): 41 s on 16 vCPUs (Intel Xeon).", "Our DFT code, r²SCAN single point (9 atoms, 100 k-points): 7 s on 4 vCPUs (AMD EPYC).", "Our DFT code, HSE06 single point with band energies (9 atoms, 50 k-points, bands at 4 k-points): 43 s on 16 vCPUs (AMD EPYC).", "Our DFT code, r²SCAN single point with band energies (9 atoms, 162 k-points, bands at 4 k-points): 7 s on 4 vCPUs (AMD EPYC).", "Our DFT code, r²SCAN DFPT Γ-point phonons, permittivity and Born charges with their ground state (9 atoms, 100 k-points, further k-points of its own for the field's response): 17 s on 16 vCPUs (AMD EPYC).", "pydefect, finite-size charge corrections, 13 runs: 2 to 3 s each on 4 vCPUs (AMD EPYC), summing to 27 s.", "Its runs, timed or not, include those on the perfect crystal, and the semilocal search for the defect's structures."]}}